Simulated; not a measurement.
{"formula": "Ti2P", "space_group": "P-62m", "property": "surface energy and work function", "of": {"face": "(1 1 -2 0)", "terminations": ["2 Ti, with 3 P at 0.84 Å beneath it as cut", "Ti, with 2 Ti at 0.33 Å beneath it as cut"]}, "method": {"name": "r²SCAN on a slab", "program": "dft", "known_error": "In our r²SCAN tests, work functions were 0.2 eV too low on average and up to 0.7 (37 faces of 16 crystals), and five elements' mean surface energies within 21% of measurement; compounds' are untested."}, "notes": ["The surface stress is rough: in our test on one face of a metal, it went from 0.8 to 1.9 N/m with the mesh and the thickness.", "The cut breaks 34.9 Ti–Ti (2.84 to 3.46 Å) and 22.5 Ti–P (2.50 to 2.69 Å) bonds per nm², for the two new faces together.", "The slab's two sides differ, so its energy and stress are their means, and any pair of numbers is in the order of the terminations.", "The slab is bare and stoichiometric. A learned potential (PET-OMat) chose its cut and starting positions, from which r²SCAN relaxed it, with its middle held. A reconstruction may have been missed, and no other thickness was tried.", "The remaining notes are on the crystal's structure and ground state.", "A real form can lie above another if it is made at high pressure or temperature. DFT can also misrank two forms, as r²SCAN puts rutile above anatase, and hcp Co above bcc."], "caution": "The crystal's structure or ground state is in some doubt; see the notes after the results.", "structure": {"cell": {"a": 6.6, "c": 3.505}, "sites": [["Ti", "3f", 0.4079, 0, 0], ["Ti", "3g", 0.7462, 0, 0.5], ["P", "1a", 0, 0, 0], ["P", "2d", "1/3", "2/3", 0.5]], "relaxed_in": "r²SCAN", "starting_structure": "a calculated one from the Materials Project", "slab": {"atoms": 36, "thickness_A": 13.2, "surface_cell": {"a": 3.51, "b": 11.43, "gamma": 90.0}}}, "values": {"mean_surface_energy_J_per_m2": 2.14, "work_function_eV": [3.23, 3.83], "mean_tensile_surface_stress_averaged_over_directions_N_per_m": 2.1, "outer_atoms_move_out_from_slab_middle_A": [{"Ti": -0.03}, {"Ti": 0.12}]}, "ground_state": {"method": "r²SCAN", "program": "dft", "energy_above_hull_meV_per_atom": 13, "magnetic_order": "none"}, "notes_on_the_results": {"notes": ["Another cut of this face gives 2.16 J/m², as the mean of its two sides.", "The remaining notes are on the crystal's structure and ground state.", "The crystal lies 13 meV per atom above another structure of this formula, one from OQMD in space group Pnma."]}, "run_times": {"this_property": ["The learned potential PET-OMat, first guess at the structure, which DFT may not use (9 atoms): 19 s on 4 vCPUs (Intel Xeon).", "The learned potential PET-OMat, screening and relaxations of candidate slabs, 4 runs (at most 112 atoms): from 25 s (1 face) to 3.4 min (10 faces) on 16 vCPUs (AMD EPYC), summing to 6.8 min.", "r²SCAN relaxation in a fixed cell, 4 runs (cell with vacuum): from 31 s (27 atoms, 36 k-points, 6 steps) to 78 s (27 atoms, 66 k-points, 6 steps) on 16 vCPUs (AMD EPYC), summing to 3.7 min.", "r²SCAN single point, 4 runs (cell with vacuum): from 25 s (27 atoms, 81 k-points) to 66 s (27 atoms, 144 k-points) on 16 vCPUs (AMD EPYC), summing to 3.1 min.", "r²SCAN single point, 3 runs (9 atoms): from 37 s (1,539 k-points) to 2.1 min (1,728 k-points) on 4 vCPUs (AMD EPYC), summing to 3.6 min.", "Together these used 3.9 vCPU-hours.", "These runs were for 4 cuts of its faces together."]}}